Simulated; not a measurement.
{"formula": "InAlN2", "space_group": "I-42d", "property": "elastic stiffness", "method": {"name": "r²SCAN, from the stresses under strains of about 1% with the atoms relaxed, at 0 K", "program": "dft", "known_error": "In our tests of r²SCAN on semiconductors and insulators without moments, the bulk modulus was typically 6% from the measured one (167 crystals), and the shear modulus 4%, mostly too high (57)."}, "notes": ["The constants are the independent ones, in Voigt's notation, with x along a and y in the plane of a and b.", "The first three moduli are a polycrystal's, as Hill's means of Reuss's and Voigt's bounds, and they give the sound speeds and the Debye temperature. The hydrostatic bulk modulus is a single crystal's, in the limit of zero pressure. The minimum conductivity is Cahill's estimate of what vibrations alone would carry in the same solid fully disordered, at high temperature, and isn't the crystal's.", "An elastically stable crystal can still have unstable vibrations.", "The remaining notes are on the crystal's structure and ground state.", "The gap in r²SCAN is typically 20 to 30% too narrow, by our tests."], "values": {"bulk_modulus_GPa": 173, "shear_modulus_GPa": 88.8, "young_modulus_GPa": 228, "poisson_ratio": 0.28, "elastically_stable": true, "elastic_constants_GPa": {"C11": 247, "C12": 138, "C13": 141, "C33": 228, "C44": 133, "C66": 125}, "density_g_per_cm3": 5.54, "hydrostatic_bulk_modulus_GPa": 173, "bulk_modulus_bounds_GPa": [173, 174], "shear_modulus_bounds_GPa": [79.4, 98.2], "universal_anisotropy_index": 1.2, "bulk_over_shear_modulus": 1.95, "young_moduli_along_x_y_z_GPa": [144, 144, 125], "linear_compressibilities_along_x_y_z_per_TPa": [1.81, 1.81, 2.16], "longitudinal_sound_speed_km_per_s": 7.26, "transverse_sound_speed_km_per_s": 4.0, "mean_sound_speed_km_per_s": 4.46, "debye_temperature_K": 569, "minimum_lattice_thermal_conductivity_W_per_m_K": 1.6}, "structure": {"cell": {"a": 4.707, "c": 9.184}, "sites": [["In", "4a", 0, 0, 0], ["Al", "4b", 0, 0, 0.5], ["N", "8d", 0.2985, 0.25, 0.125]], "relaxed_in": "r²SCAN", "starting_structure": "a calculated one from the Alexandria database"}, "ground_state": {"method": "r²SCAN", "program": "dft", "energy_above_hull_meV_per_atom": 35, "magnetic_order": "none"}, "notes_on_the_results": {"notes": ["The remaining notes are on the crystal's structure and ground state.", "Another structure of this formula, one from the Materials Project in space group Pna2_1, lies 22 meV per atom below the crystal."]}, "run_times": {"this_property": ["r²SCAN relaxation in a fixed cell for the elastic constants, 2 runs (8 atoms, 200 k-points, 4 steps): 7 to 8 s each on 16 vCPUs (Intel Xeon).", "r²SCAN relaxation in a fixed cell for the elastic constants, 2 runs (8 atoms, 200 k-points, 4 steps): 15 to 19 s each on 4 vCPUs (AMD EPYC).", "Together these used 6.3 vCPU-minutes."]}}